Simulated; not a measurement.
{"formula": "BiIrSe", "space_group": "P2_13", "property": "point defect", "of": {"defect": "Se vacancy"}, "method": {"name": "r²SCAN supercell at one k-point, searched from several starting structures in PBEsol, corrected for its size, and set against HSE06's band edges", "program": "VASP 6.6.1, with our DFT code for the band edges and the permittivity, and pydefect 0.10.1 for the correction", "known_error": "Seven anion vacancies' levels were 0.6 eV from measured ones on average; formation energies were 0.5 eV off for Schottky and Frenkel pairs, nearly all in halides, and a like calculation of neutral oxygen vacancies was 0.8 eV off."}, "notes": ["The remaining notes are on the crystal's structure and ground state.", "Without spin–orbit coupling, the gap in r²SCAN of a compound of Pb, Bi or Po can be far wider than the real one, as it is in PbTe and Bi₂Te₃.", "With spin–orbit coupling a gap in r²SCAN is usually too narrow, so it needn't be nearer the real one than the gap without."], "values": {"host_band_gap_eV": 1.18, "stable_charges": [0], "further_charges_may_be_stable": true, "transition_levels": [], "formation_energy_with_fermi_level_at_valence_band_top_eV": {"0": 2.63}, "formation_energy_with_fermi_level_in_mid_gap_eV": 2.63, "growth_for_these_energies": {"favours_the_defect": "most", "chemical_potentials_from_elements_at_0_K_eV": {"Se": -0.88}, "in_equilibrium_with": ["elemental Ir", "solid IrBi₂ from the Materials Project"]}, "opposite_growth": {"chemical_potentials_from_elements_at_0_K_eV": {"Se": -0.54}, "in_equilibrium_with": ["solid Bi₂Se₃ from the Materials Project", "solid IrSe₂ from the Materials Project"], "adds_to_formation_energy_eV": 0.33}}, "structure": {"cell": {"a": 6.345}, "sites": [["Bi", "4a", 0.3703, 0.3703, 0.3703], ["Ir", "4a", 0.0132, 0.0132, 0.0132], ["Se", "4a", 0.6208, 0.6208, 0.6208]], "relaxed_in": "r²SCAN", "starting_structure": "a calculated one from the Materials Project"}, "ground_state": {"method": "r²SCAN", "program": "our DFT code", "energy_above_hull_meV_per_atom": 0, "magnetic_order": "none"}, "notes_on_the_results": {"notes": ["Charges from +2 to −2 were calculated, in a supercell of 48 atoms whose images lie 11.0 Å apart. There, at one mean-value k-point, away from Γ, VASP relaxed 14 defect structures with PBEsol, and then, with r²SCAN, the best at each charge that the defect held. A relaxation stops, often at its first step in the second functional, once it is predicted to gain under 4 meV more in the first or 8 meV in the second, and that gain is counted. One that runs out of steps may have up to 50 meV left. The size correction (after Kumagai and Oba) uses a static permittivity of 27.", "Aligned by the mean electrostatic potential, HSE06's valence-band top lies 0.25 eV below r²SCAN's, and its conduction-band bottom 0.14 eV above r²SCAN's, whose gap is 0.78 eV with the supercell's settings. These values leave out spin–orbit coupling, which narrows the ground state's gap by 0.16 eV. Unless it is said below, a deep level stays put while those edges move, so its depth changes by that edge's shift.", "The defect is neutral at every Fermi level, with no level in the gap. It isn't clear whether one of its orbitals shifts with a band edge from r²SCAN to HSE06, which leaves its donor level (between 0.82 and 1.18 eV below the conduction-band bottom) unsettled.", "At a charge of 0, its 3 nearest Ir (at first 2.57 Å away) move about 0.1 Å outwards, and its nearest Bi (at first 2.75 Å away) moves about 0.5 Å inwards.", "These further numbers aren't settled. States at a charge of +2, +1 and −1 aren't counted, since a carrier is too loosely held for this method to be trusted on its energy. If they are counted, then by r²SCAN's own states, at +2, +1, 0, −1 and −2, (+2/+1) lies 0.09 eV above the valence-band top, (+1/0) lies 0.11 eV above the valence-band top and (0/−1) lies 0.12 eV below the conduction-band bottom. A carrier in a wide orbital is counted from its band edge there, and moves with it from r²SCAN to HSE06. The energy of so spread an electron depends on the cell. At its one k-point, the perfect crystal's lowest empty level lies 0.26 eV above the conduction-band bottom. The energy of so spread a hole depends on the cell. At its one k-point, the perfect crystal's highest filled level lies 0.26 eV below the valence-band top."]}, "run_times": {"this_property": ["Our DFT code, HSE06 single point with band energies (12 atoms, 54 k-points, bands at 4 k-points): 85 s on 16 vCPUs (AMD EPYC).", "Our DFT code, HSE06 single point (12 atoms, 54 k-points): 32 s on 16 vCPUs (AMD EPYC).", "Our DFT code, r²SCAN single point with band energies (12 atoms, 5×5×5 k-mesh, bands at 4 k-points): 17 s on 4 vCPUs (AMD EPYC).", "Our DFT code, r²SCAN DFPT Γ-point phonons, permittivity and Born charges with their ground state (12 atoms, 5×5×5 k-mesh, further k-points of its own for the field's response): 78 s on 16 vCPUs (AMD EPYC).", "pydefect, finite-size charge corrections, 15 runs: 2 s each on 4 vCPUs (Intel Xeon), summing to 30 s.", "Its runs, timed or not, include those on the perfect crystal, and any on an element, but not those behind its hull of competing phases."]}}